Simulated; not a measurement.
{"formula": "BiCrF6", "space_group": "R-3", "property": "magnetic ground state among collinear orders", "method": {"name": "r²SCAN+U (U = 1 eV on Cr)", "program": "dft", "known_error": "On oxides and halides with a U in our tests, it told rightly whether a magnet has a net moment or is an antiferromagnet in 158 of 184, missed measured ordered moments by 0.3 μB on average, and gave an order to 10 of 11 that really have none. Its competing phases and elements may have used one too. Put on one zero, their energies agreed within 0.13 meV per atom in nine of ten, but about one magnetic run in fifty ended in another state."}, "notes": ["The moments are spins alone, and a site's is that within a sphere whose radius is about 0.4 of its atom's shortest bond.", "The values with spin–orbit coupling rest on a further run, with no atom moved and the spins started along c. All the others leave it out.", "In our tests on five chlorides and bromides, the gap in r²SCAN with a U was up to 1.5 eV too narrow. We have tested no fluoride, whose gap may be several eV too narrow.", "With spin–orbit coupling a gap in r²SCAN+U is usually too narrow, so it needn't be nearer the real one than the gap without."], "caution": "Some of these results are doubtful; see the notes after them.", "structure": {"cell": {"a": 5.264, "c": 14.64}, "sites": [["Bi", "3a", 0, 0, 0], ["Cr", "3b", 0, 0, 0.5], ["F", "18f", 0.0037, 0.2966, 0.5764]], "relaxed_in": "r²SCAN+U (U = 1 eV on Cr)", "starting_structure": "a calculated one from the Alexandria database"}, "values": {"magnetic_order": "ferromagnetic", "kind_of_order_is_decided_in_this_method": false, "net_moment_μB_per_formula_unit": 3.0, "magnetisation_T": 0.3, "site_moments_μB": {"Cr": 2.41}, "with_spin_orbit": {"sizes_of_spin_moments_μB": {"Cr": 2.41}, "net_spin_moment_μB_per_formula_unit": 3.0}, "without_it_on_the_same_k_points": {"sizes_of_spin_moments_μB": {"Cr": 2.41}, "net_spin_moment_μB_per_formula_unit": 3.0}, "list_of_orders": [{"order": "parallel spins", "energy_meV_per_magnetic_atom": 0}, {"order": "spins opposed in 2/3 of the Cr–Cr pairs at 5.26 Å and 2/3 at 5.75 Å", "energy_meV_per_magnetic_atom": 0.1}, {"order": "spins opposed in 2/3 of the Cr–Cr pairs at 5.26 Å and 1/3 at 5.75 Å", "energy_meV_per_magnetic_atom": 0.2}, {"order": "spins opposed in none of the Cr–Cr pairs at 5.26 Å and all at 5.75 Å", "energy_meV_per_magnetic_atom": 0.2}]}, "ground_state": {"method": "r²SCAN+U", "program": "dft", "energy_above_hull_meV_per_atom": 43}, "notes_on_the_results": {"notes": ["By their coarse meshes of k-points, the list's energies can be several meV off.", "The lowest orders that were compared lie within 1 meV per magnetic atom of each other, so in this method the crystal would order only below about 10 K, if at all, unless other pairs of spins couple more strongly.", "The magnetic order is undecided, since the lowest states are too close to rank with confidence. One of them has opposed spins and no net moment, and the values are for another.", "This is the lowest state found from five collinear starts. The list's distances and energies, per Cr, are from rougher runs with fewer k-points, on the structure relaxed from parallel spins. With the full k-points, and relaxed only where that promised a gain, the best other state lies 0.1 meV per Cr higher. The gap depends on the order: in r²SCAN+U and on the same k-points, another state, with opposed spins and no net moment, has a gap that is 0.11 eV wider. In the rougher runs, an opposed order at +0.2 meV per Cr has a gap in r²SCAN+U that is 0.35 eV wider than parallel spins'. The list leaves out the state without moments, which lies at +3567."]}}